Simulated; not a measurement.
{"formula": "Ge3N4", "space_group": "P6_3/m", "property": "relaxed structure and ground state", "method": {"name": "revPBE+D3", "program": "dft", "in_general": "The crystal is relaxed with density functional theory in a plane-wave PAW code, using revPBE+D3, with spin. That is revPBE, a GGA functional, with the D3(BJ) correction for dispersion forces. DFT starts from a learned potential's guess (PET-MAD or PET-OMat) where that lies near the starting structure, and from the starting structure too where the guess goes far. A few collinear magnetic orders are tried wherever a moment survives, and the relaxation keeps the starting symmetry unless such an order lowers it. All this is at 0 K, for perfectly ordered crystals, without zero-point energy, spin–orbit coupling or a Hubbard U."}, "values": {"volume_Å3_per_atom": 12.49, "density_g_per_cm3": 5.2, "formation_energy_eV_per_atom": -0.058, "band_gap_eV": 2.08, "least_direct_gap_eV": 2.08, "magnetic_order": "none"}, "structure": {"cell": {"a": 8.075, "c": 3.096}, "sites": [["Ge", "6h", 0.1689, 0.4067, 0.25], ["N", "2c", "1/3", "2/3", 0.25], ["N", "6h", 0.3305, 0.3053, 0.25]], "relaxed_in": "revPBE+D3", "starting_structure": "a calculated one from the Materials Project", "before_relaxation": {"space_group": "P6_3/m", "cell": {"a": 8.051, "c": 3.084}, "sites": [["Ge", "6h", 0.1709, 0.4063, 0.25], ["N", "2c", "1/3", "2/3", 0.25], ["N", "6h", 0.3304, 0.3031, 0.25]]}}, "notes_on_the_results": {"notes": ["Relaxed Ge₃N₄: space group P6_3/m, 14 atoms in the primitive cell, 12.49 Å³ per atom, 5.20 g/cm³", "Neighbours: Ge has 4 N (1 at 1.84, 2 at 1.85 and 1 at 1.86 Å) [GeN₄ tetrahedron, angles 104 to 114°]. N1 has 3 Ge at 1.84 Å. N2 has 3 Ge (2 at 1.85 and 1 at 1.86 Å). The shortest Ge–Ge distance is 3.10 Å.", "Formation energy: −0.058 eV per atom, from Ge (space group Fd-3m) and N₂ molecules.", "Magnetism: no moments survive from a start with parallel spins.", "Band gap (revPBE+D3): 2.08 eV, direct, at Γ."]}, "run_times": {"this_calculation": ["revPBE+D3 single point, 2 runs (14 atoms): 7 s (72 k-points, spin-polarised) and 7 s (300 k-points) on 4 vCPUs (AMD EPYC).", "revPBE+D3 relaxation (14 atoms, 72 k-points, 6 steps): 17 s on 4 vCPUs (AMD EPYC).", "revPBE+D3 single point with band energies, 2 runs (14 atoms, 72 k-points): 4 s (bands at 3 k-points) and 9 s (bands at 67 k-points) on 4 vCPUs (AMD EPYC).", "s-dftd3, D3 dispersion energies at several volumes (14 atoms): 2 s on 4 vCPUs (AMD EPYC).", "Together these used 3.1 vCPU-minutes."]}}